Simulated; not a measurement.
{"series": "Permittivity and gap: perovskite BaTiO₃ with 1 La for Ba and 1 M for Ba in 8 formula units, in the lowest arrangement found, stress-free", "what_changes": "M", "about": "These values are gathered from the members' own records, and the series may have further members that aren't given here. A pair of members is compared in the methods that have both. The methods disagree on it if two put it in opposite orders, each by more than any stated margin, and it's otherwise too close to tell if one is within that margin. Signs are counted likewise. A percentage is null where the mean size is within the margin. Agreement between methods doesn't show that they're right.", "quantities": [{"quantity": "1000 over the mean static permittivity", "methods_and_checks": ["DFT in VASP at 0 K, in small ordered cells, from structures that the learned potential PET-MAD proposed. Each functional has its own relaxations. A ferroelectric cell's permittivity is that of one frozen domain. So a dopant or strain that makes it more polar can lower it here, and yet raise it at room temperature, by bringing the Curie point nearer. No such permittivity has a check against measurements. Of the checks against measurements that bear on such cells, r²SCAN+rVV10 passed 2 and missed 3, as the members' records say. It missed the check of changes with doping and alloying. A doped cell is one arrangement in one shape of cell, either of which can decide the sign of a change."]}, {"quantity": "the permittivity between fields of ±1 MV/cm along the most polarisable axis", "methods_and_checks": ["DFT in VASP at 0 K, in small ordered cells, from structures that the learned potential PET-MAD proposed. Each functional has its own relaxations. Of the checks against measurements that bear on such cells, r²SCAN+rVV10 passed none and missed 1, as the members' records say. A doped cell is one arrangement in one shape of cell, either of which can decide the sign of a change."], "agreement": {"margin": 7.6, "all methods": {"on_each_pair's_order": {"agree": 3, "disagree": 0}}}}, {"quantity": "the gap, in eV", "methods_and_checks": ["DFT in VASP at 0 K, in small ordered cells, from structures that the learned potential PET-MAD proposed. Each functional has its own relaxations, but for the hybrids and any G₀W₀, which are on the r²SCAN+rVV10 structures. Of the checks against measurements that bear on such cells, HSE06 passed 1 and missed none, as the members' records say. A doped cell is one arrangement in one shape of cell, either of which can decide the sign of a change."], "agreement": {"margin": 0.02, "all methods": {"on_each_pair's_order": {"agree": 2, "disagree": 0, "too_close_to_tell": 1}}}}]}